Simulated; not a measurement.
{"property": "XPS core-level shifts at a defect", "host": "zircon, ZrSiO₄", "formula": "ZrSiO4", "space_group": "I4_1/amd", "defect": "a vacancy of Si next to an interstitial H", "symbol": "v_Si–H_i(-3)", "charge": -3, "series": ["Core-level shifts of the host's atoms around an interstitial guest next to a vacancy of Si in zircon, ZrSiO₄"], "method": "Every value is calculated by DFT, and not measured, in the plane-wave PAW program VASP 6.6.1. The cell has 180 sites, on a lattice from r²SCAN in our DFT code, with one mean-value k-point, a cutoff of 410 eV and the PAW files H, O, Si_GW and Zr_sv. The start is the lowest state of this charge in an earlier search of many sites, shapes and spins, in r²SCAN and HSE06. Its relaxation is in the meta-GGA r²SCAN, as a closed shell. That state's bonds, charges and core levels are used to choose at most three atoms, within 5.5 Å of the defect. On that structure, r²SCAN, the screened hybrid HSE06 and the GGA PBEsol give each one's binding energy as the difference of two total energies (ΔSCF), without and with a whole core hole. Its electron leaves the cell, the valence electrons relax, and the atoms and the other core electrons are held. The hole has no spin, and there is no spin–orbit coupling. Such an energy holds a constant of the PAW file, so only its shift is given, from a reference in the same supercell. Our own code aligns each cell with the perfect one by its far atoms' core levels, and takes out the potential of a charged defect's images, as Kumagai and Oba's point charges (Phys. Rev. B 89, 195205) in the crystal's calculated static permittivity. Bader charges are from critic2, with the smooth valence density summed in the whole density's basins, so they can differ from all-electron ones. The warm-ups start from neutral atoms' density, which in a charged cell draws a harmless warning from VASP's mixer (BRMIX).", "definitions": "A positive shift is to a higher binding energy. It's that between two peaks of one sample, with one Fermi level, in the limit of few defects. A defect that moves the Fermi level also moves all the peaks together, which isn't counted. A charged defect's own potential is counted, with no screening by free carriers or by a nearby defect of the other sign. The initial-state part is from the Kohn–Sham core level in the ground state, and the screening part is the rest, which is negative where the electrons screen the hole better than at the reference. The final state is the one that an SCF with a closed shell reached, and there are no satellites, widths or intensities. Few atoms lie beside a dilute defect, so a shift doesn't show that its peak could be seen. A small v is a vacancy.", "lab_check": "This method missed its lab check, whose mark was a mean miss of 25%. On 36 shifts of a host's atom with one or two known bonds changed, r²SCAN's mean miss was 0.63 eV, or 56% of the measured shifts' mean size (59% in HSE06 and 52% in PBEsol). Of the 34 that were measured at 0.3 eV or more, it gave 33 the right sign and 1 almost no shift, but it gave the smaller shift of Si–H in silicon the wrong sign. All are lines of O, C, Si, Ge or As, so no metal's line was checked, and none was measured at a lone defect in a bulk crystal. They are of the same bond at a surface, at an interface or in a film, where its strain, screening and charge differ. Our shift was too large in 13 of the 14 where our defect was charged (mostly O–H), and too small in 15 of the 22 where it was neutral. On 6 shifts between two forms of a guest, mostly in heavily doped or implanted samples, r²SCAN's mean miss was 2.55 eV (89%), with every sign right. Most of that miss is from two shifts in SiO₂ between forms of opposite charge, which it made about 2.5 times too large.", "known_error": "In our tests in r²SCAN, a cell about twice as large moved 35 shifts at 16 charged defects by a mean 0.02 eV (1.5% of their mean size) and at most 0.08, and 12 shifts at 6 neutral ones by a mean 0.04 eV (6%) and at most 0.15, at a deep defect in silicon. A cutoff of 600 eV with harder PAW files for the light elements moved 20 shifts by a mean 0.01 eV (0.7%). Like atoms' core levels in the perfect cells differ by up to 0.04 eV, and mostly by under 0.01, so a shift of under 0.1 eV means little. Searching 61 defects again, with three times the random moves, found a lower state at 7 of their 183 stable charges (4%).", "notes": ["H has no core level."], "lines": [{"line": "O 1s", "atom": "O2", "which": "an O that is bonded to H, and is on or near a site of its own, 1.0 Å from the nearest part of the defect", "neighbours_in_r²SCAN": "1 H at 0.98 Å and 2 Zr at 2.05 to 2.18 Å", "Bader_charge_in_r²SCAN_e": -1.33, "against": "the line of O in the perfect crystal", "shift_eV": {"r²SCAN": -1.06, "HSE06": -1.11, "PBEsol": -1.06}, "agreement_between_methods": "The three methods agree on the sign. They span 0.05 eV, or 5% of their mean size.", "parts_in_r²SCAN_eV": {"initial_state": -1.13, "screening": 0.07}, "alignment_and_images_included_in_r²SCAN_eV": -0.83, "reference_sites_in_r²SCAN": [{"neighbours": "1 Si at 1.62 Å and 2 Zr at 2.13 to 2.28 Å", "Bader_charge_e": -1.48}]}, {"line": "O 1s", "atom": "O3", "which": "of the O at and around the defect, the one with the largest initial-state shift, which is on or near a site of its own, 1.7 Å from the nearest part of the defect", "neighbours_in_r²SCAN": "2 Zr at 1.92 to 2.04 Å", "Bader_charge_in_r²SCAN_e": -1.19, "against": "the line of O in the perfect crystal", "shift_eV": {"r²SCAN": -2.96, "HSE06": -3.06, "PBEsol": -2.82}, "agreement_between_methods": "The three methods agree on the sign. They span 0.24 eV, or 8% of their mean size.", "parts_in_r²SCAN_eV": {"initial_state": -2.32, "screening": -0.64}, "alignment_and_images_included_in_r²SCAN_eV": -0.82, "reference_sites_in_r²SCAN": [{"neighbours": "1 Si at 1.62 Å and 2 Zr at 2.13 to 2.28 Å", "Bader_charge_e": -1.48}]}, {"line": "Zr 3d", "atom": "Zr18", "which": "of the Zr at and around the defect, the one with the largest initial-state shift, which is on or near a site of its own, 3.5 Å from the nearest part of the defect", "neighbours_in_r²SCAN": "8 O at 1.92 to 2.38 Å", "Bader_charge_in_r²SCAN_e": 2.67, "against": "the line of Zr in the perfect crystal", "shift_eV": {"r²SCAN": -1.53, "HSE06": -1.59, "PBEsol": -1.46}, "agreement_between_methods": "The three methods agree on the sign. They span 0.13 eV, or 9% of their mean size.", "parts_in_r²SCAN_eV": {"initial_state": -1.54, "screening": 0.01}, "alignment_and_images_included_in_r²SCAN_eV": -0.78, "reference_sites_in_r²SCAN": [{"neighbours": "8 O at 2.13 to 2.28 Å", "Bader_charge_e": 2.75}]}], "structure_in_r²SCAN": {"shape": "One H lies between the sites, with 1 O at 0.98 Å. A 4-fold site of Si is empty, 0.80 Å from the H.", "largest_force_eV_per_Å": 0.02, "nearest_and_most_shifted_atoms": {"columns": "atom, x, y and z (Å from the defect's middle), Bader charge (e), and initial-state shift (eV; O 1s, Si 2p and Zr 3d) from its own site in the perfect crystal, or for one of the defect's own atoms from its reference", "rows": ["H1 0.011 0.376 0.139 +0.71 –", "O2 -0.003 0.889 0.979 -1.33 -1.13", "O3 -1.298 -0.314 -1.296 -1.19 -2.32", "O4 1.279 -0.311 -1.295 -1.20 -2.31", "O5 -0.010 -1.659 1.096 -1.17 -2.26", "Zr6 -0.010 -0.451 2.705 +2.73 -1.31", "Zr7 -0.009 -0.365 -2.878 +2.72 -1.53", "Zr8 -0.012 2.904 1.375 +2.73 -0.90", "O9 1.211 2.955 -0.558 -1.49 -0.68", "O10 -1.236 2.956 -0.558 -1.49 -0.68", "Si11 -0.013 2.956 -1.623 +3.18 -0.71", "O12 -0.014 1.776 -2.725 -1.49 -0.85", "O13 2.117 -0.365 2.451 -1.49 -0.82", "O14 -2.136 -0.371 2.450 -1.49 -0.82", "O15 -0.007 -2.503 -2.714 -1.49 -0.85", "O16 3.320 0.866 0.306 -1.49 -0.81", "Zr17 -3.182 -0.375 -1.662 +2.67 -1.54", "Zr18 3.165 -0.374 -1.662 +2.67 -1.54", "Zr19 -0.008 -3.558 1.393 +2.67 -1.48"]}, "primitive_cell_Å": ["3.3114 3.3114 2.9940", "-3.3114 -3.3114 2.9940", "3.3114 -3.3114 -2.9940"], "supercell_matrix": [[-3, -2, -2], [2, 0, -1], [0, -1, 2]], "nearest_image_Å": 13.8}, "run_times": ["r²SCAN relaxation in VASP, with core levels and a triplet's single point (180 atoms): 2,010 s on 16 vCPUs (Intel Xeon).", "r²SCAN relaxation of the perfect cell in VASP, with core levels (180 atoms): 726 s on 16 vCPUs (AMD EPYC).", "r²SCAN single point in VASP, and its Bader charges in critic2, 2 runs (180 atoms): 317 to 382 s each on 16 vCPUs (Intel Xeon).", "r²SCAN single points without a core hole and with each, in VASP, from a semilocal warm-up, 3 runs (180 atoms): 768 to 1,087 s each on 16 vCPUs (AMD EPYC).", "HSE06 single point without a core hole, in VASP, from a semilocal warm-up, 2 runs (180 atoms): 1,585 to 1,779 s each on 16 vCPUs (AMD EPYC).", "HSE06 single point with a core hole, in VASP, from a semilocal warm-up, 5 runs (180 atoms): 1,379 to 1,931 s each on 16 vCPUs (AMD EPYC).", "PBEsol single points without a core hole and with each, in VASP, from a semilocal warm-up, 3 runs (180 atoms): 422 to 647 s each on 16 vCPUs (AMD EPYC).", "PBEsol single point without a core hole, in VASP, from a semilocal warm-up (180 atoms): 254 s on 16 vCPUs (AMD EPYC)."]}